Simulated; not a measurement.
{"formula": "NiPd9Cu2", "space_group": "P4/mmm", "property": "orbital make-up of the electronic states", "method": {"name": "r²SCAN, with Löwdin's projections of the states", "program": "our DFT code", "known_error": "In our tests on 61 crystals, our DFT code and VASP agreed within 0.05 eV on a centre and 1 point on a share nine times in ten, but another choice of orbitals often changes a share by 10 to 60% of itself, and typically moves a centre by 0.1 eV, or by 0.3 for an early metal's d and 0.7 for a metal's p."}, "notes": ["Our DFT code projects the states on free atoms' orbitals, made orthogonal by Löwdin's method, and our own script averages over energy, so counts and shares are approximate.", "A shell's centre is the mean energy of the middle 80% of its filled states, over all its element's atoms, and its marks are the means around their 10% and 90% points. Its count includes its share of the bonds, so a formally empty shell has one too.", "Energies are from the Fermi level, and states are counted down to −12 eV. A shell may have gaps between its marks, so its centre is a mean and needn't be a level. Weight in a distant band can pull a mark far out, and the centre too.", "Densities of states are of both spins, and are converged to about 5%, except beside narrow peaks and in dips. Those at the Fermi level are averaged over about 0.1 eV, so beside a steep edge they take in its tail.", "The rest of the states lies in shells that aren't named, such as most elements' outer s, or in no orbital, as between the atoms. Most metals' empty p shells aren't projected on, so their neighbours' counts and shares take in part of that weight.", "The remaining notes are on the crystal's structure and ground state.", "r²SCAN can give a metal moments that are too large, or that the real one lacks, and can choose the wrong order."], "caution": "The crystal's structure or ground state is in some doubt; see the notes after the results.", "structure": {"cell": {"a": 3.841, "c": 11.496}, "sites": [["Ni", "1a", 0, 0, 0], ["Pd", "1c", 0.5, 0.5, 0], ["Pd", "2e", 0, 0.5, 0.5], ["Pd", "2h", 0.5, 0.5, 0.3328], ["Pd", "4i", 0, 0.5, 0.1658], ["Cu", "2g", 0, 0, 0.3335]], "relaxed_in": "r²SCAN", "starting_structure": "a calculated one from the Alexandria database"}, "values": {"filled_shells": {"Ni 3d": {"electrons_per_atom": 8.6, "centre_eV": -2.36, "lower_mark_eV": -4.3, "upper_mark_eV": -0.7}, "Pd 4d": {"electrons_per_atom": 9.3, "centre_eV": -2.72, "lower_mark_eV": -4.8, "upper_mark_eV": -0.7}, "Cu 3d": {"electrons_per_atom": 9.8, "centre_eV": -2.08, "lower_mark_eV": -3.7, "upper_mark_eV": -0.8}}, "states_at_the_fermi_level_per_eV_per_atom": 1.05, "mean_states_per_eV_per_atom_in_ranges_from_the_fermi_level": {"−1.5 to 0 eV": 1.76, "−0.3 to 0 eV": 1.04, "0 to 0.3 eV": 0.88, "0 to 1.5 eV": 0.45}, "shares_at_the_fermi_level_percent": {"Pd 4d": 81, "Ni 3d": 7, "Cu 3d": 3, "the rest": 9}, "states_at_the_fermi_level_per_eV_per_atom_of_its_element": {"Ni 3d": 0.89, "Pd 4d": 1.14, "Cu 3d": 0.16}}, "ground_state": {"method": "r²SCAN", "program": "our DFT code", "energy_above_hull_meV_per_atom": 14, "magnetic_order": "antiferromagnetic", "kind_of_order_is_decided_in_this_method": false}, "notes_on_the_results": {"notes": ["Within 1.5 eV of the Fermi level the density of states, per eV and atom and averaged over about 0.1 eV, is highest (2.47) at −0.70 eV. Within 1.5 eV of the Fermi level it is lowest (0.26) at +1.10 eV.", "The remaining notes are on the crystal's structure and ground state.", "The magnetic order is undecided, since the lowest states are too close to rank with confidence.", "In its magnetic order, a distortion shifts atoms by up to 0.02 Å, which is averaged out in the structure that is given.", "The search for the ground state has two passes, and its times and messages cover both. That descent is used where it ends clearly lower. The competing phases had no such descent, so a magnetic one may have a lower state too, which would raise the crystal against it.", "The filling of the orbitals can lower the symmetry, and so split sites and k-points that would be equivalent. The space group, polarity and names of k-points here are those of the structure with any slight distortion averaged out. To within 0.01 Å, the relaxed atoms themselves have the space group P2/m."]}, "run_times": {"this_property": ["Our DFT code, r²SCAN single point with density of states, with its SCF unconverged (24 atoms, 243 k-points, 867-point k-mesh for the density of states, spin-polarised): 11 min on 16 vCPUs (Intel Xeon).", "Our DFT code, r²SCAN single point with density of states (24 atoms, 243 k-points, 867-point k-mesh for the density of states, spin-polarised): 16 min on 32 vCPUs (Intel Xeon).", "Our DFT code, check of an input that wasn't run, unfinished: 1 s on 16 vCPUs (Intel Xeon).", "Together these used 11 vCPU-hours."]}}